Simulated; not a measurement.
{"formula": "CuSe", "space_group": "P6_3/mmc", "property": "Seebeck coefficient against doping and temperature", "of": {"carriers": "holes"}, "method": {"name": "Boltzmann equation at a constant relaxation time, on r²SCAN's bands with spin–orbit coupling", "program": "The DFT code and BoltzTraP2 26.3.1", "known_error": "In our tests on six undoped semimetals at 300 K, it had the wrong sign in four, and missed the measured coefficients by 9 to 177 μV/K. In later tests with the DFT code on ScAs and WSi₂, whose bands overlap by over 1 eV, it had the right signs, and missed their small coefficients by up to 7 μV/K. Our only test on a doped crystal whose bands overlap by over 0.1 eV in r²SCAN was Cu₃SbSe₄, which is really a semiconductor, and there it missed measured coefficients by up to 340 μV/K. Our checks add no k-points between the lines that a note describes, so a value can occasionally be off by several times what they show, above all where many bands cross near an edge, as in a supercell."}, "notes": ["Each mass is that of one parabolic band with as many holes and the same conductivity or Seebeck coefficient. Those are of the holes alone, and count the undoped crystal's own among them.", "The values without an axis are for grains of all orientations side by side.", "While one sign of carrier conducts, the coefficient depends on how the relaxation time changes with energy, and not on its length. The second set of values has scattering in proportion to the density of states, which in doped crystals missed measurements by more, nearly always falling short, and sometimes had the wrong sign. Among undoped semimetals it had the measured sign in CoSi, NbP, NbAs, TaAs and ScAs, but on r²SCAN's bands not in Fe₂VAl.", "Doping only moves the Fermi level in the static crystal's bands, which is crude at 10²¹ per cm³. Phonon drag and polarons are left out, and whether the crystal can be so doped or so heated isn't calculated."], "caution": "Some of these results are doubtful; see the notes after them.", "structure": {"cell": {"a": 3.985, "c": 17.351}, "sites": [["Cu", "2c", "1/3", "2/3", 0.25], ["Cu", "4f", "1/3", "2/3", 0.6077], ["Se", "2d", "1/3", "2/3", 0.75], ["Se", "4e", 0, 0, 0.0693]], "relaxed_in": "r²SCAN", "starting_structure": "a calculated one from the Materials Project"}, "values": {"net_doping_per_cm3": [1e+18, 1e+19, 1e+20, 1e+21], "seebeck_coefficient_microvolt_per_K": {"300 K": [8, 8, 8, 7], "600 K": [16, 16, 16, 14], "900 K": [25, 25, 24, 22]}, "seebeck_coefficient_with_scattering_by_density_of_states_microvolt_per_K": {"300 K": [1, 1, 1, -1], "600 K": [2, 2, 2, -2], "900 K": [2, 2, 2, -4]}, "seebeck_coefficient_by_axis_microvolt_per_K": {"a": {"300 K": [8, 8, 8, 7], "600 K": [16, 16, 16, 14], "900 K": [24, 24, 24, 20]}, "c": {"300 K": [10, 11, 11, 11], "600 K": [22, 22, 22, 24], "900 K": [37, 37, 38, 42]}}, "conductivity_over_relaxation_time_1e18_per_ohm_m_s": {"300 K": [220, 220, 220, 230], "600 K": [210, 210, 220, 230], "900 K": [210, 210, 210, 230]}, "conductivity_over_relaxation_time_by_axis_1e18_per_ohm_m_s": {"a": {"300 K": [300, 300, 310, 320], "600 K": [300, 300, 300, 320], "900 K": [300, 300, 300, 320]}, "c": {"300 K": [40, 40, 40, 44], "600 K": [40, 40, 40, 44], "900 K": [41, 41, 41, 45]}}, "undoped_seebeck_coefficient_microvolt_per_K": {"300 K": 8, "600 K": 16, "900 K": 25}, "undoped_seebeck_coefficient_with_scattering_by_density_of_states_microvolt_per_K": {"300 K": 1, "600 K": 2, "900 K": 2}, "undoped_seebeck_coefficient_by_axis_microvolt_per_K": {"a": {"300 K": 8, "600 K": 16, "900 K": 24}, "c": {"300 K": 10, "600 K": 22, "900 K": 37}}, "undoped_conductivity_over_relaxation_time_1e18_per_ohm_m_s": {"300 K": 220, "600 K": 210, "900 K": 210}, "undoped_conductivity_over_relaxation_time_by_axis_1e18_per_ohm_m_s": {"a": {"300 K": 300, "600 K": 300, "900 K": 300}, "c": {"300 K": 40, "600 K": 40, "900 K": 41}}, "undoped_carriers_of_each_sign_per_cm3": {"300 K": 5.8e+21, "600 K": 5.8e+21, "900 K": 5.8e+21}, "fermi_level_below_the_valence_band_top_eV": {"300 K": [1.01, 1.01, 1.02, 1.08], "600 K": [1.01, 1.01, 1.01, 1.07], "900 K": [1.0, 1.0, 1.01, 1.06]}, "conductivity_mass_in_electron_masses": {"300 K": [0.94, 0.94, 0.94, 0.98], "600 K": [0.94, 0.94, 0.95, 0.99], "900 K": [0.95, 0.96, 0.96, 1.0]}, "seebeck_mass_in_electron_masses": {"300 K": [0.95, 0.95, 0.94, 0.9], "600 K": [0.96, 0.96, 0.96, 0.92], "900 K": [0.99, 0.99, 0.99, 0.95]}, "highest_power_factor_over_relaxation_time_1e10_W_per_m_K2_s": {"300 K": 1.4, "600 K": 5.7, "900 K": 13}, "doping_at_that_power_factor_per_cm3": {"300 K": 1e+17, "600 K": 1e+17, "900 K": 1e+17}, "seebeck_coefficient_at_that_power_factor_microvolt_per_K": {"300 K": 8, "600 K": 16, "900 K": 25}, "overlap_of_these_bands_eV": 1.62}, "ground_state": {"method": "r²SCAN", "program": "dft", "energy_above_hull_meV_per_atom": 22, "magnetic_order": "none"}, "notes_on_the_results": {"notes": ["The undoped crystal's own electrons and holes change the coefficient by 10 μV/K or more up to 10²¹ per cm³ at 300 K, up to 10²¹ at 600 K and up to 10²¹ at 900 K, and the second set's often at heavier doping and lower temperature too. Those values hang on the overlap, and on giving electrons and holes the same relaxation time. r²SCAN can close a real gap.", "The bands have an overlap of 1.62 eV, against an overlap of 1.55 eV without spin–orbit coupling. A narrow gap or an overlap can change much with the method, and these results with it.", "The sums count the calculated bands' states within 1.2 eV of the band edges, with BoltzTraP2's limit on the Fermi function's argument (fd._FD_XMAX) set to 60. For the second set, our script finds the mean squared velocity at each energy in bins of 0.005 meV, on up to eight randomly shifted k-meshes.", "BoltzTraP2 interpolated the bands from 1,463 k-points that symmetry leaves distinct, and misses further points in and around the overlap by about 1 meV. The crystal's lattice planes lie up to 17.4 Å apart, so each k-point near a band edge was put on a line of 12 across the zone, at right angles to those planes. As a check, the sums were repeated with lines of half as many, and with a Fourier series that is smoother from one line to the next, and on a coarser mesh of the interpolated bands, each time with other random shifts. That changes the given tables of Seebeck coefficients and conductivities by 3% or less, with a coefficient's size taken as at least 86 μV/K and at most 500.", "If the real crystal has a gap, even HSE06 may leave it too narrow or closed, since the structure was relaxed without one, which can move the bonds that set it.", "The undoped values hang on the overlap, and the coefficient above all on the assumption that electrons and holes have the same relaxation time.", "The highest power factor is sought among the dopings of 10¹⁷ to 10²¹ per cm³ that give the coefficient the carriers' own sign, and leave the Fermi level within 0.5 eV of the overlap. At 300, 600 and 900 K it is still rising at one of those limits. At 300, 600 and 900 K its coefficient is under 100 μV/K in size, so the carriers' own conduction of heat would leave a poor thermoelectric.", "The remaining notes are on the crystal's structure and ground state.", "The crystal lies 22 meV per atom above another structure of this formula, one from our own calculations in space group P-3m1."]}, "run_times": {"this_property": ["r²SCAN+SOC single point with band energies, 5 runs (12 atoms, 363 k-points): from 30 s (bands at 28 k-points) to 3.1 min (bands at 173 k-points) on 16 vCPUs, summing to 6.6 min.", "r²SCAN+SOC single point with band energies, 5 runs (12 atoms, 363 k-points, bands at 180 k-points): 70 s to 3.0 min each on 16 vCPUs (Intel Xeon), summing to 12 min.", "BoltzTraP2, band interpolation and Boltzmann transport, 4 runs (12 atoms, 17 bands): from 71 s to 2.7 min (both of those: 1,463 irreducible k-points) on 4 vCPUs, summing to 8.4 min.", "Together these used 5.4 vCPU-hours."]}}